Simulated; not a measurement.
{"formula": "Ta2VRu", "space_group": "P4/mmm", "property": "Mössbauer parameters", "of": {"nucleus": "99Ru"}, "method": {"name": "r²SCAN", "program": "dft", "known_error": "In our tests its isomer shifts missed 11 measured ones by 0.06 mm/s on average, of a range of 1.9."}, "notes": ["The parameters are for atoms at rest. Velocities are for the γ ray of 89.4 keV. The coupling is eQVzz, for the excited level's tabulated quadrupole moment Q of +231 mb (Stone, IAEA, INDC(NDS)-0833, 2021).", "The isomer shift is against Ru metal, from the density at the nucleus by a straight line that is fitted to the measured shifts of 11 sites. Four of those are complex ions, which we calculated in salts of our own choice. We haven't compared this nucleus's calculated couplings with measured ones.", "Spin–orbit coupling is left out, which can move the gradients at and beside Ta. In our tests it moved some heavy elements' by next to nothing, and Bi's in Bi₂Se₃ by over half."], "values": {"sites": {"Ru": {"isomer_shift_mm_per_s": 0.01, "quadrupole_coupling_mm_per_s": -0.37, "Vzz_1e21_V_per_m2": -4.78, "asymmetry": 0, "Vzz_axis": "along c"}}}, "structure": {"cell": {"a": 3.13, "c": 6.359}, "sites": [["Ta", "2g", 0, 0, 0.2461], ["V", "1c", 0.5, 0.5, 0], ["Ru", "1d", 0.5, 0.5, 0.5]], "relaxed_in": "r²SCAN", "starting_structure": "a calculated one from the Open Quantum Materials Database"}, "ground_state": {"method": "r²SCAN", "program": "dft", "energy_above_hull_meV_per_atom": 0, "magnetic_order": "none"}, "notes_on_the_results": {"notes": ["By Löwdin's projections, Ru's d orbitals hold 7.34 electrons, and dxy + dx²−y² − (dxz + dyz)/2 − dz² is +0.04, with z along the axis of Vzz. These counts move charge from anions to cations, so they compare only between sites with like neighbours, and to about 0.03 electron. A positive imbalance makes Vzz more positive, but uneven p orbitals, which aren't counted, often outweigh it.", "The remaining notes are on the crystal's structure and ground state.", "An estimate puts this formula's other structure higher. It rests on a stored DFT result in the DFT code's r²SCAN+rVV10, shifted by a fit to the scale of the DFT code's r²SCAN. Only the shift depends on a structure that a learned potential relaxed."]}, "run_times": {"this_property": ["r²SCAN single point with electric field gradients (4 atoms, 15,552 k-points): 17 s on 16 vCPUs (AMD EPYC).", "r²SCAN single point with electric field gradients (4 atoms, 6,084 k-points): 22 s on 4 vCPUs (AMD EPYC).", "r²SCAN single point (4 atoms, 3,388 k-points): 19 s on 4 vCPUs (AMD EPYC).", "Together these used 7.3 vCPU-minutes."]}}